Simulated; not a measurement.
{"formula": "CaMg2Al2N4", "space_group": "Cm", "property": "piezoelectric response", "method": {"name": "r²SCAN, from the Berry phases and stresses of strained cells, the Born charges and the vibrations at Γ, at 0 K", "program": "dft", "known_error": "In our tests of r²SCAN on three crystals like wurtzite, d₃₃ was 2 to 20% from the measured one, and a soft crystal's coefficients, or those whose electrons' and atoms' parts largely cancel, can be much further off."}, "notes": ["The coefficients are the independent ones of one domain, in Voigt's notation, with x along a and y in the plane of a and b. e is for a held strain, and d for a free crystal. Both change sign in the inverted crystal.", "The remaining notes are on the crystal's structure and ground state.", "The gap in r²SCAN is typically 20 to 30% too narrow, by our tests."], "caution": "The crystal's structure or ground state is in some doubt; see the notes after the results.", "values": {"largest_longitudinal_e_C_per_m2": 1.23, "largest_longitudinal_d_pC_per_N": 9.4, "largest_shear_d_pC_per_N": 23.5, "size_of_hydrostatic_d_pC_per_N": 2.0, "largest_longitudinal_g_mV_m_per_N": 57.3, "largest_thickness_coupling_k2_percent": 4.1, "largest_shear_thickness_coupling_k2_percent": 15.2, "largest_clamped_film_e31f_C_per_m2": 1.89, "largest_harvesting_figure_GPa": 21.5, "e_C_per_m2": {"e11": 0.97, "e12": -0.35, "e13": -0.73, "e15": -0.7, "e24": -0.32, "e26": 0.15, "e31": 0.42, "e32": -0.45, "e33": -0.58, "e35": -0.64}, "d_pC_per_N": {"d11": 9.1, "d12": -2.3, "d13": -7.5, "d15": -10.2, "d24": -4.4, "d26": 2.4, "d31": 5.4, "d32": -2.2, "d33": -5.1, "d35": -8.5}, "elastic_constants_GPa": {"C11": 229, "C12": 74.8, "C13": 105, "C22": 290, "C23": 72.4, "C33": 236, "C44": 77.2, "C55": 104, "C66": 76.0, "C15": 15.3, "C25": -16.9, "C35": -24.0, "C46": 6.5}}, "structure": {"cell": {"a": 11.291, "b": 3.264, "c": 8.027, "beta": 133.36}, "sites": [["Ca", "2a", 0, 0, 0], ["Mg", "2a", 0.1978, 0, 0.8375], ["Mg", "2a", 0.6685, 0, 0.4817], ["Al", "2a", 0.412, 0, 0.6134], ["Al", "2a", 0.8458, 0, 0.2077], ["N", "2a", 0.2853, 0, 0.6865], ["N", "2a", 0.4304, 0, 0.1884], ["N", "2a", 0.6258, 0, 0.9077], ["N", "2a", 0.8577, 0, 0.4523]], "relaxed_in": "r²SCAN", "starting_structure": "a calculated one, made by putting other elements into a structure from the Materials Project or the Crystallography Open Database and relaxing it with the learned potential PET-OMat"}, "ground_state": {"method": "r²SCAN", "program": "dft", "energy_above_hull_meV_per_atom": 8, "magnetic_order": "none"}, "notes_on_the_results": {"notes": ["The longitudinal e is largest in size along (x, y, z) = (0.47, 0.00, 0.88), at −1.23 C/m². Of that, +0.06 comes from the electrons with the atoms held, and −1.29 from the atoms' shifts, to which the vibration at 124 cm⁻¹ (49% N, 26% Ca, 13% Mg and 11% Al, by kinetic energy) gives −1.18.", "A plate's most nearly longitudinal thickness vibration has a coupling k² of up to 4.1%, with the plate's normal along (x, y, z) = (0.37, 0.00, 0.93). Along it, the static permittivity with the cell held is 16.2, and the stiffness against stretching is 228 GPa. A shear thickness vibration's k² is up to 15.2%, with the normal along (x, y, z) = (0.88, 0.00, 0.47). Its motion is along (x, y, z) = (−0.52, 0.00, 0.85), with an e of 1.32 C/m² in size and a stiffness at zero field of 57.6 GPa. The static permittivity along that normal is 19.1.", "In a film that its substrate holds in the plane, the transverse coefficient e₃₁,f, which is the charge on its faces for a stretch in the plane, is up to 1.89 C/m² in size, with the film's normal along (x, y, z) = (0.57, 0.00, 0.82). With that normal, e₃₁,f is +1.89 C/m² for a stretch along (x, y, z) = (0.82, 0.00, −0.57), against −0.21 for one across that. Of the +1.89, −0.06 comes from the electrons with the atoms held, and +1.95 from the atoms' shifts, to which the vibration at 124 cm⁻¹ (49% N, 26% Ca, 13% Mg and 11% Al, by kinetic energy) gives +2.17. The harvesting figure e₃₁,f²/ε is up to 21.5 GPa, with the normal along (x, y, z) = (0.53, 0.00, 0.85), where e₃₁,f is 1.87 C/m² in size and the film's relative permittivity is 18.5.", "In size, the largest longitudinal d is 9.4 pC/N, along (x, y, z) = (0.42, 0.00, 0.91). The largest voltage coefficient g of a plate with electrodes on its faces, which is d over the free crystal's permittivity, both along its normal, is 57.3 mV m/N, along (x, y, z) = (−0.98, 0.00, 0.18). The largest shear coefficient of any cut is 23.5 pC/N in size, with the field along (x, y, z) = (0.87, 0.00, 0.49), and the shear in a plane that contains the field. The hydrostatic coefficient, which is the polarisation that an equal pressure on all sides gives, is 2.0 pC/N in size.", "The remaining notes are on the crystal's structure and ground state.", "The crystal lies 8 meV per atom above another structure of this formula, one from our own calculations in space group P4/m."]}, "run_times": {"this_property": ["r²SCAN DFPT Γ-point phonons, permittivity and Born charges with their ground state (9 atoms, 160 k-points, further k-points of its own for the field's response): 23 s on 16 vCPUs (AMD EPYC).", "r²SCAN single point with Berry-phase polarisation, 5 runs (9 atoms, 8×8×8 k-mesh): 22 to 25 s each on 4 vCPUs (AMD EPYC), summing to 2.0 min.", "r²SCAN single point with Berry-phase polarisation, 4 runs (9 atoms, 8×8×8 k-mesh): 9 to 14 s each on 16 vCPUs (AMD EPYC), summing to 49 s.", "Together these used 27 vCPU-minutes."]}}